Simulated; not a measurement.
{"formula": "InAlO2", "space_group": "R-3m", "property": "plasma frequency and Fermi velocity", "method": {"name": "r²SCAN", "program": "The DFT code and BoltzTraP2 26.3.1", "known_error": "In our tests on 28 metals, its plasma frequencies missed the measured ones by 13% in the median and were mostly too high, most of all in the magnets Fe and FeSn, at 1.7 and 2.6 times the measured."}, "caution": "Some of these results are doubtful; see the notes after them.", "values": {"plasma_frequency_eV": null, "rms_fermi_velocity_1e5_m_per_s": null, "resistivity_times_mean_free_path_1e-16_ohm_m2": null}, "structure": {"cell": {"a": 2.897, "c": 19.326}, "sites": [["In", "3a", 0, 0, 0], ["Al", "3b", 0, 0, 0.5], ["O", "6c", 0, 0, 0.117]], "relaxed_in": "r²SCAN", "starting_structure": "a calculated one from the Alexandria database"}, "ground_state": {"method": "r²SCAN", "program": "dft", "energy_above_hull_meV_per_atom": 66, "magnetic_order": "none"}, "notes_on_the_results": {"notes": ["The sums over the Fermi surface are at 300 K, without spin–orbit coupling. The plasma frequency is Drude's, unscreened. All electrons are taken to have one mean free path λ, which isn't calculated. Correlations that make electrons heavier are left out. The figures below failed a check, so they are only a guide, and aren't given as values.", "The plasma frequency is 0.36 eV in the ab plane and 0.07 along c, with a root mean square of 0.30. The root-mean-square velocity is 5.50 × 10⁵ m/s.", "The resistivity times λ is 2600 × 10⁻¹⁶ Ω m² in the ab plane and 31000 along c, with a harmonic mean of 3700. A product of over 999 isn't given as a value, since it is only rough, and the k-mesh's noise can make it far too low.", "With under 0.02 states per eV and atom at the Fermi level the sums are unsure, since the k-meshes may miss or misjudge such small pockets of carriers. The valence and conduction bands overlap by next to nothing, if at all, so the number of carriers depends strongly on the temperature.", "These figures aren't settled: between the two densest k-meshes that were used, the lowest, the middle and the highest plasma frequency differ by 0.05, 0.11 and 0.11 eV, and their root mean square by 26%.", "A plasma frequency under 0.2 eV may be mostly the k-mesh's noise.", "These figures fail our check of the slopes at some points, where the interpolated ones are about 33% too shallow.", "The remaining notes are on the crystal's structure and ground state.", "The ground state's bands, in r²SCAN, touch or overlap only slightly, and that functional can close a real gap."]}, "run_times": {"this_property": ["r²SCAN single point with band energies, 6 runs (4 atoms, 578 k-points): from 7 s (bands at 198 k-points) to 10 s (bands at 515 k-points) on 4 vCPUs (AMD EPYC), summing to 47 s.", "r²SCAN single point with band energies, 5 runs (4 atoms, 578 k-points): from 5 s (bands at 1,456 k-points) to 14 s (bands at 3,779 k-points) on 16 vCPUs (AMD EPYC), summing to 53 s.", "BoltzTraP2, band interpolation and Boltzmann transport, 3 runs (4 atoms, 2 bands): from 6 s (198 irreducible k-points) to 15 s (1,456 irreducible k-points) on 4 vCPUs (Intel Xeon), summing to 27 s.", "BoltzTraP2, band interpolation and Boltzmann transport, 2 runs (4 atoms, 2 bands): 79 s (4,070 irreducible k-points) and 12 min (11,336 irreducible k-points) on 32 vCPUs (AMD EPYC).", "Together these used 7.3 vCPU-hours."]}}